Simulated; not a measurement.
{"formula": "C3H8N10O4", "space_group": "P-1", "property": "effective masses", "method": {"name": "r²SCAN+rVV10 without spin–orbit coupling or phonons, as the bare bands' conductivity masses, averaged over each edge's carriers at 300 K", "program": "The DFT code and BoltzTraP2 26.3.1"}, "notes": ["A carrier's mass is the harmonic mean over directions.", "The distance to the next band is the least at one k-point, among the states within 0.1 eV of the edge.", "Values are capped at 50 mₑ. A heavier mass is only rough, and the interpolation's noise can make it far too light.", "Coordinates of k are in the reciprocal axes of the conventional cell."], "caution": "The crystal's structure or ground state is in some doubt; see the notes after the results.", "structure": {"cell": {"a": 6.36, "b": 8.482, "c": 8.711, "alpha": 101.81, "beta": 88.85, "gamma": 98.8}, "sites": [["C", "2i", 0.133, 0.2381, 0.0226], ["C", "2i", 0.2477, 0.627, 0.4982], ["C", "2i", 0.252, 0.7935, 0.5015], ["H", "2i", 0.1509, 0.8121, 0.8808], ["H", "2i", 0.1534, 0.7209, 0.0426], ["H", "2i", 0.1674, 0.0323, 0.271], ["H", "2i", 0.1531, 0.3265, 0.823], ["H", "2i", 0.1809, 0.2276, 0.3535], ["H", "2i", 0.4005, 0.2125, 0.1284], ["H", "2i", 0.4867, 0.2235, 0.8078], ["H", "2i", 0.5199, 0.4213, 0.8758], ["O", "2i", 0.2921, 0.0684, 0.5823], ["O", "2i", 0.3001, 0.3898, 0.5639], ["O", "2i", 0.3383, 0.6068, 0.7464], ["O", "2i", 0.4008, 0.9298, 0.7392], ["N", "2i", 0.0784, 0.7812, 0.9769], ["N", "2i", 0.1303, 0.1412, 0.2568], ["N", "2i", 0.1377, 0.6557, 0.2773], ["N", "2i", 0.1756, 0.5451, 0.3571], ["N", "2i", 0.1839, 0.8067, 0.3617], ["N", "2i", 0.2385, 0.3077, 0.9133], ["N", "2i", 0.2396, 0.1856, 0.1271], ["N", "2i", 0.2994, 0.5369, 0.6101], ["N", "2i", 0.3185, 0.9393, 0.6156], ["N", "2i", 0.4591, 0.3117, 0.9012]], "relaxed_in": "r²SCAN+rVV10", "starting_structure": "a measured one from the Crystallography Open Database"}, "values": {"electron_mass_mₑ": 5.8, "electron_masses_by_direction_mₑ": {"at 10° from b": 2.8, "along a": 6.6, "normal to the ab plane": "over 50"}, "electron_density_of_states_mass_mₑ": 9.6, "effective_density_of_conduction_states_at_300_K_per_cm3": 7.4e+20, "conduction_bottom_at": "near k = (0.21, −0.32, 0.19)", "distance_to_the_next_conduction_band_eV": 0.14, "hole_mass_mₑ": 11, "hole_masses_by_direction_mₑ": {"at 3° from [110]": 4.3, "at 19° from [1−1−1]": 48, "at 21° from [1−11]": "over 50"}, "hole_density_of_states_mass_mₑ": 11, "effective_density_of_valence_states_at_300_K_per_cm3": 9.4e+20, "valence_top_at": "zone-boundary point k = (0, 0.5, 0)", "distance_to_the_next_valence_band_eV": 0.02}, "ground_state": {"method": "r²SCAN+rVV10", "program": "dft", "energy_above_hull_meV_per_atom": 493, "magnetic_order": "none"}, "notes_on_the_results": {"notes": ["Electrons, whose edge lies at a point near k = (0.21, −0.32, 0.19): 2.78 mₑ at 10° from b, 6.56 along a and 570 normal to the ab plane, with a harmonic mean of 5.83. Their density-of-states mass, with all bands and valleys, is 9.56 mₑ. At the edge's own wavevector, the next band lies 0.35 eV higher. Among the states within 0.1 eV of the edge, that vertical distance falls to about 0.14 eV.", "Holes, whose edge lies at the zone-boundary point k = (0, 0.5, 0): 4.32 mₑ at 3° from [110], 48.1 at 19° from [1−1−1] and 73 at 21° from [1−11], with a harmonic mean of 11.3. Their density-of-states mass, with all bands and valleys, is 11.2 mₑ. At the edge's own wavevector, the next band lies 0.15 eV lower. Among the states within 0.1 eV of the edge, that vertical distance falls to about 0.02 eV.", "The remaining notes are on the crystal's structure and ground state.", "The crystal's relaxation moved far from the starting structure.", "Its volume ends 9% smaller than in the measured structure from which it began. The calculation leaves out thermal and zero-point expansion.", "In our tests on crystals of molecules, so narrow a gap in r²SCAN+rVV10 was typically 25 to 40% narrower than HSE06's, which may itself be too narrow."], "on_the_method": {"known_error": "We have no test on crystals of molecules or on bands as narrow as its electrons' and holes', whose masses depend strongly on the functional, and whose real carriers often hop as small polarons."}}, "run_times": {"this_property": ["r²SCAN+rVV10 single point with band energies, 6 runs (50 atoms, 24 k-points): from 8 s (bands at 1 k-point) to 45 s (bands at 320 k-points) on 16 vCPUs, summing to 2.7 min.", "BoltzTraP2, band interpolation and Boltzmann transport (50 atoms, 7 bands, 355 irreducible k-points): 4 s on 4 vCPUs (AMD EPYC).", "Together these used 43 vCPU-minutes."]}}